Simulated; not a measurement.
{"formula": "VO2", "space_group": "P4_2/mnm", "property": "shifts of the vibrations at Γ with pressure", "method": {"name": "harmonic modes at Γ, from force constants by displacements in r²SCAN+U, in cells with 2% less and more volume, with the shape and atoms relaxed, in the same magnetic order", "program": "The DFT code, with our own scripts for the modes and their slopes", "known_error": "We haven't tested a magnet's slopes against measurement, but in 14 insulators without moments, half of 62 measured slopes, all under 10 cm⁻¹ per GPa, were met within 0.4."}, "notes": ["A Grüneisen parameter is −d ln ν/d ln V, and a slope is that times the frequency over the bulk modulus, both at zero pressure and 0 K.", "A line whose frequency is imaginary or zero is given no shift.", "In our tests, two codes' Grüneisen parameters differed by up to 0.15 for lines above 170 cm⁻¹, and mostly by up to 0.4 for those from 90 to 150, and none under 90 was compared. For a line near 90 cm⁻¹ that pressure softens fast, they were −5.9 and −4.4.", "Polar modes are taken at their transverse frequencies.", "A negative frequency is an imaginary one.", "The remaining notes are on the crystal's structure and ground state.", "A measured crystal that otherwise matches it is reported with a distortion to a lower symmetry, which the calculated one lacks.", "r²SCAN+U can choose the wrong magnetic order, or give one to a crystal that really has none.", "A U can give moments to a compound with one d electron that really has none, as it does the metal SrVO₃, and VO₂, whose ions really pair."], "caution": "Some of these results are doubtful; see the notes after them.", "values": {"highest_mode_slope_cm-1_per_GPa": null, "highest_mode_gruneisen_parameter": null, "least_gruneisen_parameter_of_modes_from_50_cm-1": null, "modes": [{"frequency_cm-1": -177, "symmetry": "Eu", "allowed_in": "infrared", "gruneisen_parameter": null, "slope_cm-1_per_GPa": null, "kinetic_energy_and_motion": "O 61%, V 39%; stretches V–O"}, {"frequency_cm-1": 69, "symmetry": "A2u", "allowed_in": "infrared", "gruneisen_parameter": null, "slope_cm-1_per_GPa": null, "kinetic_energy_and_motion": "O 61%, V 39%; stretches V–O"}, {"frequency_cm-1": 136, "symmetry": "B1u", "allowed_in": "neither Raman nor infrared", "gruneisen_parameter": null, "slope_cm-1_per_GPa": null, "kinetic_energy_and_motion": "V 90%"}, {"frequency_cm-1": 162, "symmetry": "B1g", "allowed_in": "Raman", "gruneisen_parameter": null, "slope_cm-1_per_GPa": null, "kinetic_energy_and_motion": "O 100%"}, {"frequency_cm-1": 414, "symmetry": "Eu", "allowed_in": "infrared", "gruneisen_parameter": null, "slope_cm-1_per_GPa": null, "kinetic_energy_and_motion": "V 78%, O 22%"}, {"frequency_cm-1": 445, "symmetry": "A2g", "allowed_in": "neither Raman nor infrared", "gruneisen_parameter": null, "slope_cm-1_per_GPa": null, "kinetic_energy_and_motion": "O 100%"}, {"frequency_cm-1": 466, "symmetry": "B1u", "allowed_in": "neither Raman nor infrared", "gruneisen_parameter": null, "slope_cm-1_per_GPa": null, "kinetic_energy_and_motion": "O 90%; stretches V–O"}, {"frequency_cm-1": 471, "symmetry": "Eg", "allowed_in": "Raman", "gruneisen_parameter": null, "slope_cm-1_per_GPa": null, "kinetic_energy_and_motion": "O 100%"}, {"frequency_cm-1": 483, "symmetry": "Eu", "allowed_in": "infrared", "gruneisen_parameter": null, "slope_cm-1_per_GPa": null, "kinetic_energy_and_motion": "O 79%, V 21%"}, {"frequency_cm-1": 524, "symmetry": "A1g", "allowed_in": "Raman", "gruneisen_parameter": null, "slope_cm-1_per_GPa": null, "kinetic_energy_and_motion": "O 100%; stretches V–O"}, {"frequency_cm-1": 816, "symmetry": "B2g", "allowed_in": "Raman", "gruneisen_parameter": null, "slope_cm-1_per_GPa": null, "kinetic_energy_and_motion": "O 100%; stretches V–O"}], "bulk_modulus_GPa": 264, "percent_change_of_axes_for_1_percent_of_volume": {"a": 0.36, "c": 0.28}}, "measured": ["Measured on VO2 (monoclinic M1, P21/c): bulk modulus 194 GPa (single crystal, 300 K, single-crystal XRD equation of state).", "Measured on VO2 (monoclinic M1, P21/c): bulk modulus 213 GPa (300 K, high-pressure powder XRD)."], "structure": {"cell": {"a": 4.44, "c": 2.991}, "sites": [["V", "2a", 0, 0, 0], ["O", "4f", 0.2982, 0.2982, 0]], "relaxed_in": "r²SCAN+U (U = 1 eV on V)", "starting_structure": "a calculated one from the Materials Project"}, "ground_state": {"method": "r²SCAN+U", "program": "dft", "energy_above_hull_meV_per_atom": 0, "magnetic_order": "ferromagnetic"}, "notes_on_the_results": {"notes": ["The line at 69 cm⁻¹ would turn imaginary within the range of volume, so its slope holds only close to the relaxed crystal.", "An imaginary frequency means that in r²SCAN+U the crystal would distort along that vibration. Moving the atoms along the vibration at 177i cm⁻¹ would lower the space group to Amm2 or Pmn2_1, or further, depending on how its components are combined.", "No shift counts as a value, since the structure is unstable as calculated.", "Its harmonic spectrum, by frozen waves, has a mode of 177i cm⁻¹ at Γ, so the crystal may distort at 0 K, and all of this is for the undistorted structure."]}, "run_times": {"this_property": ["r²SCAN+U relaxation in a fixed cell, 4 runs (6 atoms, 648 k-points, spin-polarised): from 8 s (1 step) to 19 s (3 steps) on 16 vCPUs, summing to 55 s.", "r²SCAN+U relaxation in a fixed cell (6 atoms, 648 k-points, spin-polarised, 3 steps): 23 s on 4 vCPUs (AMD EPYC).", "r²SCAN+U finite-difference Γ-point phonons with their ground state, 3 runs (6 atoms, 648 k-points, spin-polarised): 34 to 94 s each on 16 vCPUs, summing to 3.1 min.", "Together these used 65 vCPU-minutes."]}}